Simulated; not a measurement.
{"material": "YC₂ on N-terminated diamond(111)", "family": "contacts to diamond", "design": {"semiconductor": "diamond", "face": "(111)", "contact": "YC2", "termination": "N"}, "name": "YC₂ on N-terminated diamond(111)", "semiconductor": "diamond", "semiconductor_face": "(111)", "contact": "YC2", "contact_structure": "relaxed from COD 1532420", "contact_space_group": "I4/mmm", "spin": "none, so any magnetic order is left out", "terminating_element": "N", "segregated_element": null, "method": "Periodic cells of alternating semiconductor and contact, each with two interfaces and its own orientation of the contact, which takes the strain. The learned potential PET-MAD chose each cell's endings and arrangement. Our DFT code then relaxed all but the semiconductor's middle in r²SCAN (PAW, 480 eV). A barrier joins r²SCAN's Fermi level to the bulk's HSE06 band edges through the electrostatic potential in that middle, with spin–orbit coupling in the valence edge. It and the interface energy are means of the cell's two interfaces. The interface energy is against the bulk semiconductor and the strained contact, whose strain energy is the learned potential's, at the chemical potentials given, which are in the middle of any range that is left free, and against the pure element for any added atoms. That with no reservoir has each cell at the potentials that favour it least, of those that the two crystals allow. A relaxation has settled once its forces are under 0.12 eV/Å and the next step promises under 0.03 eV, or once they are under 0.35 eV/Å and two steps have gained under 0.03 eV.", "check_against_measurements": {"summary": "This method failed its comparison with measurements on such contacts. Against published hole barriers of 38 contacts on bare or terminated diamond, it was 0.62 eV off (root mean square), and 0.31 eV too high on average. The difference between two contacts or terminations was 0.66 eV off, which ties with the 0.67 eV of predicting none. Compounds and interface energies are unchecked. That comparison came before terminated faces were made to keep their order, and a rerun of most of those cases was no better. The calculated gap is 5.30 eV, against a measured 5.47 (as quoted by Baumann and Nemanich, Journal of Applied Physics 83, 2072, 1998). So these values are this method's, and aren't known to be a real contact's.", "properties": {}}, "notes": ["every interface is clean and at 0 K; the search lets the outer 3 to 4 Å of each crystal mix, which for a reactive metal can take up most or all of the contact, as that may be only 11 Å thick", "the search is short and can miss the lowest arrangement, and the barriers have no image lowering or band bending", "the k-mesh is shifted to leave out the zone's centre, so states at a band's very edge aren't sampled; a negative barrier means that the Fermi level lies in the band, and its size is rough", "VASP supplied the band edges' small steps from the k-mesh to the true extrema, and the spin–orbit shift", "each face has one terminating atom for each of its outer atoms, and the search favoured arrangements that keep that layer on it under the contact"], "caution": "Some of these results are doubtful; see the notes after them.", "electron_barrier_eV": 0.49, "hole_barrier_eV": 4.8, "hse06_band_gap_eV": 5.3, "interface_energy_J_per_m2": 3.65, "interface_energy_with_no_reservoir_J_per_m2": 3.65, "values_are": "means over the cells", "cells_without_a_result": 0, "barrier_standard_error_eV": 0.12, "barrier_standard_error_is": "from the 0.17 eV by which such a contact's cells usually scatter", "chemical_potentials_against_the_elements_eV": {"C": 0.0, "Y": -1.35}, "cells": [{"contact_face": "(100)", "contact_strains_percent": [5.8, 2.7], "area_angstrom2": 49.4, "formula": "C170N18Y16", "electron_barrier_eV": 0.51, "hole_barrier_eV": 4.79, "interface_energy_J_per_m2": 4.24, "k_mesh": [4, 4, 1], "largest_force_eV_per_angstrom": 0.24, "relaxation_settled": true, "thickest_mixed_layer_angstrom": 0.0, "contact_atoms": 42, "contact_atoms_over_3.6_angstrom_from_the_semiconductors": 38, "structure_from_the_learned_potential": {"lattice_angstrom": [[7.553, 0.0, 0.0], [-3.777, 6.541, 0.0], [1.331, 2.975, 34.491]], "species": ["Y", "Y", "C", "C", "C", "C", "C", "Y", "Y", "N", "N", "N", "N", "N", "N", "N", "N", "N", "C", "C", "C", "C", "C", "C", "C", "C", "C", "C", "C", "C", "C", "C", "C", "C", "C", "C", "C", "C", "C", "C", "C", "C", "C", "C", "C", "C", "C", "C", "C", "C", "C", "C", "C", "C", "C", "C", "C", "C", "C", "C", "C", "C", "C", "C", "C", "C", "C", "C", "C", "C", "C", "C", "C", "C", "C", "C", "C", "C", "C", "C", "C", "C", "C", "C", "C", "C", "C", "C", "C", "C", "C", "C", "C", "C", "C", "C", "C", "C", "C", "C", "C", "C", "C", "C", "C", "C", "C", "C", "C", "C", "C", "C", "C", "C", "C", "C", "C", "C", "C", "C", "C", "C", "C", "C", "C", "C", "C", "C", "C", "C", "C", "C", "C", "C", "C", "C", "C", "C", "C", "C", "C", "C", "C", "C", "C", "C", "C", "C", "C", "C", "C", "C", "C", "C", "C", "C", "C", "C", "C", "C", "C", "C", "N", "N", "N", "N", "N", "N", "N", "N", "N", "Y", "Y", "C", "C", "C", "C", "C", "Y", "Y", "Y", "Y", "C", "C", "C", "C", "Y", "Y", "C", "C", "C", "C", "Y", "Y", "C", "C", "C", "C", "Y", "Y", "C", "C", "C", "C"], "cartesian_positions_angstrom": [[-0.284, 6.172, -12.933], [1.448, 3.181, -12.927], [-0.758, 1.745, -12.532], [-2.627, 4.991, -12.536], [3.783, 4.381, -12.52], [5.694, 1.062, -12.525], [0.573, 4.674, -11.433], [-1.237, 3.628, -10.776], [2.388, 5.728, -10.749], [3.764, 5.092, -8.471], [-1.267, 5.067, -8.464], [-0.016, 2.91, -8.46], [6.291, 0.711, -8.467], [1.253, 0.719, -8.467], [5.043, 2.906, -8.463], [2.514, 2.904, -8.465], [3.78, 0.721, -8.466], [1.285, 5.091, -8.446], [0.006, 1.442, -7.942], [2.516, 1.444, -7.946], [-2.522, 5.822, -7.942], [5.025, 1.441, -7.94], [3.763, 3.63, -7.933], [0.005, 5.82, -7.942], [1.271, 3.63, -7.939], [-1.262, 3.633, -7.889], [2.518, 5.813, -7.885], [0.001, 1.457, -6.416], [5.034, 1.457, -6.415], [3.778, 3.633, -6.409], [2.517, 1.453, -6.422], [-2.517, 5.813, -6.415], [-0.005, 5.814, -6.415], [1.253, 3.633, -6.414], [-1.263, 3.631, -6.393], [2.52, 5.814, -6.39], [3.77, 2.179, -5.903], [2.519, 0.001, -5.909], [1.254, 6.539, -5.904], [1.263, 2.182, -5.905], [2.515, 4.355, -5.902], [-0.002, 0.002, -5.902], [-1.257, 2.18, -5.898], [5.036, 4.362, -5.898], [-0.001, 4.365, -5.901], [3.775, 2.183, -4.36], [-1.262, 6.541, -4.358], [5.034, 0.002, -4.36], [2.518, 4.36, -4.359], [1.258, 2.18, -4.358], [6.297, 2.18, -4.357], [5.036, 4.364, -4.355], [0.001, -0.002, -4.357], [0.002, 4.366, -4.354], [5.036, 2.91, -3.85], [3.776, 5.089, -3.847], [6.296, 0.726, -3.85], [0.002, 2.91, -3.848], [-1.259, 5.09, -3.846], [1.256, 0.727, -3.852], [2.515, 2.906, -3.847], [1.264, 5.092, -3.842], [3.775, 0.727, -3.851], [5.036, 2.907, -2.313], [3.777, 5.088, -2.313], [6.294, 0.727, -2.313], [0.0, 2.907, -2.313], [-1.259, 5.088, -2.313], [1.259, 0.727, -2.313], [2.518, 2.907, -2.313], [1.259, 5.088, -2.313], [3.777, 0.727, -2.313], [-1.259, 3.634, -1.799], [-2.518, 5.814, -1.799], [0.0, 1.454, -1.799], [1.259, 3.634, -1.799], [0.0, 5.814, -1.799], [2.518, 1.454, -1.799], [3.777, 3.634, -1.799], [2.518, 5.814, -1.799], [5.036, 1.454, -1.799], [-1.259, 3.634, -0.257], [-2.518, 5.814, -0.257], [0.0, 1.454, -0.257], [1.259, 3.634, -0.257], [0.0, 5.814, -0.257], [2.518, 1.454, -0.257], [3.777, 3.634, -0.257], [2.518, 5.814, -0.257], [5.036, 1.454, -0.257], [0.0, 4.361, 0.257], [-1.259, 6.541, 0.257], [1.259, 2.18, 0.257], [2.518, 4.361, 0.257], [1.259, 6.541, 0.257], [3.777, 2.18, 0.257], [5.036, 4.361, 0.257], [0.0, 0.0, 0.257], [-1.259, 2.18, 0.257], [0.0, 4.361, 1.799], [-1.259, 6.541, 1.799], [1.259, 2.18, 1.799], [2.518, 4.361, 1.799], [1.259, 6.541, 1.799], [3.777, 2.18, 1.799], [5.036, 4.361, 1.799], [0.0, 0.0, 1.799], [-1.259, 2.18, 1.799], [1.259, 5.088, 2.313], [3.777, 0.727, 2.313], [2.518, 2.907, 2.313], [3.777, 5.088, 2.313], [6.294, 0.727, 2.313], [5.036, 2.907, 2.313], [-1.259, 5.088, 2.313], [1.259, 0.727, 2.313], [0.0, 2.907, 2.313], [1.253, 5.091, 3.847], [3.77, 0.727, 3.855], [2.516, 2.91, 3.853], [3.773, 5.093, 3.845], [6.291, 0.734, 3.847], [5.033, 2.914, 3.853], [-1.261, 5.091, 3.85], [1.256, 0.733, 3.848], [-0.004, 2.913, 3.848], [-0.002, 1.46, 4.358], [2.513, 1.456, 4.36], [-1.26, 3.638, 4.36], [3.772, 3.641, 4.358], [-0.003, 5.815, 4.362], [-2.519, 5.819, 4.362], [2.511, 5.818, 4.362], [5.03, 1.456, 4.361], [1.256, 3.637, 4.362], [-2.52, 5.823, 5.906], [-0.007, 1.468, 5.903], [2.51, 1.463, 5.903], [3.772, 3.65, 5.902], [2.507, 5.824, 5.904], [5.031, 1.463, 5.904], [-1.262, 3.649, 5.911], [-0.005, 5.819, 5.913], [1.251, 3.643, 5.912], [3.767, 6.548, 6.4], [3.772, 2.191, 6.403], [1.257, 2.191, 6.425], [5.029, 4.373, 6.425], [1.252, 6.555, 6.426], [6.283, 2.191, 6.422], [-1.262, 6.551, 6.426], [-0.0, 4.37, 6.433], [2.51, 4.37, 6.426], [3.763, 6.552, 7.896], [3.77, 2.19, 7.903], [-1.256, 2.198, 7.947], [-2.516, 4.386, 7.947], [1.251, 6.542, 7.954], [1.239, 2.193, 7.952], [-0.004, 4.372, 7.957], [2.503, 4.383, 7.951], [-1.268, 6.542, 7.954], [1.226, 0.719, 8.452], [2.525, 2.914, 8.477], [-0.01, 2.914, 8.48], [5.016, 2.918, 8.47], [1.253, 5.099, 8.483], [6.296, 0.734, 8.478], [3.768, 0.754, 8.474], [-1.269, 5.101, 8.474], [3.769, 5.113, 8.478], [0.123, 0.079, 10.764], [3.758, 2.17, 10.803], [1.942, 1.125, 11.449], [6.274, 1.417, 12.53], [4.359, 4.734, 12.531], [3.255, 4.06, 12.548], [5.134, 0.798, 12.554], [-0.982, 6.162, 12.944], [1.063, 2.618, 12.946], [4.756, 2.742, 14.483], [2.863, 6.022, 14.478], [0.588, 4.706, 14.553], [2.493, 1.444, 14.699], [-0.541, 4.054, 14.548], [1.339, 0.781, 14.701], [0.98, 2.743, 16.4], [-0.911, 6.028, 16.399], [4.384, 4.696, 16.309], [6.256, 1.457, 16.315], [3.242, 4.077, 16.306], [5.147, 0.775, 16.311], [4.755, 2.741, 18.106], [2.863, 6.025, 18.106], [0.602, 4.695, 18.196], [2.474, 1.457, 18.193], [-0.54, 4.077, 18.203], [1.366, 0.775, 18.195], [0.971, 2.744, 20.033], [-0.921, 6.021, 20.028], [4.362, 4.708, 19.96], [6.264, 1.44, 19.809], [3.236, 4.058, 19.96], [5.111, 0.775, 19.805]]}, "structure_relaxed_in_r2scan": {"lattice_angstrom": [[7.553, 0.0, 0.0], [-3.777, 6.541, 0.0], [1.349, 2.982, 34.562]], "species": ["Y", "Y", "C", "C", "C", "C", "C", "Y", "Y", "N", "N", "N", "N", "N", "N", "N", "N", "N", "C", "C", "C", "C", "C", "C", "C", "C", "C", "C", "C", "C", "C", "C", "C", "C", "C", "C", "C", "C", "C", "C", "C", "C", "C", "C", "C", "C", "C", "C", "C", "C", "C", "C", "C", "C", "C", "C", "C", "C", "C", "C", "C", "C", "C", "C", "C", "C", "C", "C", "C", "C", "C", "C", "C", "C", "C", "C", "C", "C", "C", "C", "C", "C", "C", "C", "C", "C", "C", "C", "C", "C", "C", "C", "C", "C", "C", "C", "C", "C", "C", "C", "C", "C", "C", "C", "C", "C", "C", "C", "C", "C", "C", "C", "C", "C", "C", "C", "C", "C", "C", "C", "C", "C", "C", "C", "C", "C", "C", "C", "C", "C", "C", "C", "C", "C", "C", "C", "C", "C", "C", "C", "C", "C", "C", "C", "C", "C", "C", "C", "C", "C", "C", "C", "C", "C", "C", "C", "C", "C", "C", "C", "C", "C", "N", "N", "N", "N", "N", "N", "N", "N", "N", "Y", "Y", "C", "C", "C", "C", "C", "Y", "Y", "Y", "Y", "C", "C", "C", "C", "Y", "Y", "C", "C", "C", "C", "Y", "Y", "C", "C", "C", "C", "Y", "Y", "C", "C", "C", "C"], "cartesian_positions_angstrom": [[-0.284, 6.224, -12.935], [1.417, 3.126, -12.936], [-0.751, 1.76, -12.602], [-2.626, 4.995, -12.61], [3.769, 4.367, -12.598], [5.676, 1.052, -12.583], [0.561, 4.671, -11.454], [-1.316, 3.594, -11.016], [2.432, 5.746, -10.996], [3.782, 5.08, -8.483], [-1.254, 5.057, -8.48], [0.004, 2.896, -8.474], [6.3, 0.693, -8.48], [1.279, 0.716, -8.476], [5.065, 2.907, -8.476], [2.543, 2.898, -8.478], [3.808, 0.713, -8.46], [1.302, 5.1, -8.46], [0.021, 1.458, -7.967], [2.532, 1.444, -7.972], [-2.51, 5.818, -7.969], [5.029, 1.417, -7.955], [3.774, 3.62, -7.967], [0.038, 5.834, -7.965], [1.277, 3.623, -7.974], [-1.258, 3.639, -7.936], [2.509, 5.809, -7.926], [0.008, 1.451, -6.426], [5.042, 1.446, -6.418], [3.787, 3.629, -6.426], [2.528, 1.444, -6.428], [-2.51, 5.808, -6.428], [0.016, 5.811, -6.424], [1.266, 3.627, -6.43], [-1.251, 3.63, -6.413], [2.529, 5.811, -6.407], [3.781, 2.177, -5.914], [2.526, -0.009, -5.914], [1.268, 6.537, -5.904], [1.269, 2.175, -5.917], [2.524, 4.355, -5.912], [0.009, -0.002, -5.909], [-1.254, 2.176, -5.911], [5.042, 4.358, -5.91], [0.008, 4.358, -5.913], [3.776, 2.18, -4.369], [-1.26, 6.543, -4.368], [5.036, 0.001, -4.361], [2.516, 4.361, -4.368], [1.259, 2.182, -4.369], [6.293, 2.18, -4.368], [5.036, 4.36, -4.366], [0.001, 0.001, -4.367], [-0.001, 4.36, -4.368], [5.033, 2.906, -3.854], [3.777, 5.087, -3.856], [6.295, 0.728, -3.853], [-0.001, 2.907, -3.856], [-1.259, 5.09, -3.856], [1.257, 0.728, -3.856], [2.517, 2.908, -3.854], [1.256, 5.088, -3.853], [3.776, 0.726, -3.853], [5.036, 2.907, -2.313], [3.777, 5.088, -2.313], [6.294, 0.727, -2.313], [0.0, 2.907, -2.313], [-1.259, 5.088, -2.313], [1.259, 0.727, -2.313], [2.518, 2.907, -2.313], [1.259, 5.088, -2.313], [3.777, 0.727, -2.313], [-1.259, 3.634, -1.799], [-2.518, 5.814, -1.799], [0.0, 1.454, -1.799], [1.259, 3.634, -1.799], [0.0, 5.814, -1.799], [2.518, 1.454, -1.799], [3.777, 3.634, -1.799], [2.518, 5.814, -1.799], [5.036, 1.454, -1.799], [-1.259, 3.634, -0.257], [-2.518, 5.814, -0.257], [0.0, 1.454, -0.257], [1.259, 3.634, -0.257], [0.0, 5.814, -0.257], [2.518, 1.454, -0.257], [3.777, 3.634, -0.257], [2.518, 5.814, -0.257], [5.036, 1.454, -0.257], [0.0, 4.361, 0.257], [-1.259, 6.541, 0.257], [1.259, 2.18, 0.257], [2.518, 4.361, 0.257], [1.259, 6.541, 0.257], [3.777, 2.18, 0.257], [5.036, 4.361, 0.257], [0.0, 0.0, 0.257], [-1.259, 2.18, 0.257], [0.0, 4.361, 1.799], [-1.259, 6.541, 1.799], [1.259, 2.18, 1.799], [2.518, 4.361, 1.799], [1.259, 6.541, 1.799], [3.777, 2.18, 1.799], [5.036, 4.361, 1.799], [0.0, 0.0, 1.799], [-1.259, 2.18, 1.799], [1.259, 5.088, 2.313], [3.777, 0.727, 2.313], [2.518, 2.907, 2.313], [3.777, 5.088, 2.313], [6.294, 0.727, 2.313], [5.036, 2.907, 2.313], [-1.259, 5.088, 2.313], [1.259, 0.727, 2.313], [0.0, 2.907, 2.313], [1.259, 5.089, 3.855], [3.778, 0.727, 3.856], [2.518, 2.908, 3.856], [3.776, 5.088, 3.854], [6.293, 0.728, 3.856], [5.036, 2.91, 3.854], [-1.256, 5.089, 3.853], [1.263, 0.73, 3.854], [0.002, 2.908, 3.855], [0.001, 1.456, 4.365], [2.52, 1.455, 4.372], [-1.258, 3.636, 4.367], [3.777, 3.636, 4.368], [0.001, 5.817, 4.371], [-2.516, 5.815, 4.362], [2.516, 5.815, 4.369], [5.035, 1.457, 4.371], [1.259, 3.636, 4.37], [-2.524, 5.813, 5.904], [-0.006, 1.454, 5.909], [2.51, 1.456, 5.917], [3.772, 3.635, 5.911], [2.511, 5.815, 5.91], [5.033, 1.454, 5.916], [-1.264, 3.634, 5.913], [-0.009, 5.816, 5.918], [1.252, 3.636, 5.918], [3.77, 6.54, 6.407], [3.771, 2.182, 6.416], [1.25, 2.185, 6.432], [5.028, 4.365, 6.423], [1.25, 6.542, 6.427], [6.289, 2.184, 6.427], [-1.273, 6.543, 6.427], [-0.009, 4.363, 6.43], [2.512, 4.362, 6.428], [3.791, 6.539, 7.927], [3.775, 2.173, 7.939], [-1.26, 2.19, 7.968], [-2.504, 4.396, 7.96], [1.252, 6.543, 7.968], [1.244, 2.193, 7.976], [-0.009, 4.367, 7.974], [2.495, 4.356, 7.968], [-1.296, 6.521, 7.97], [1.215, 0.716, 8.461], [2.516, 2.92, 8.475], [-0.027, 2.911, 8.472], [5.004, 2.907, 8.475], [1.241, 5.104, 8.475], [6.296, 0.729, 8.485], [3.771, 0.757, 8.484], [-1.282, 5.101, 8.463], [3.773, 5.114, 8.484], [0.084, 0.064, 10.997], [3.832, 2.218, 11.018], [1.955, 1.141, 11.456], [6.299, 1.444, 12.598], [4.392, 4.758, 12.585], [3.266, 4.051, 12.604], [5.141, 0.816, 12.613], [-0.978, 6.128, 12.936], [1.097, 2.685, 12.937], [4.775, 2.785, 14.463], [2.88, 6.014, 14.448], [0.623, 4.711, 14.595], [2.511, 1.468, 14.69], [-0.529, 4.086, 14.598], [1.366, 0.793, 14.691], [0.986, 2.748, 16.367], [-0.9, 6.045, 16.365], [4.386, 4.709, 16.352], [6.263, 1.457, 16.338], [3.255, 4.081, 16.355], [5.152, 0.794, 16.337], [4.762, 2.746, 18.198], [2.874, 6.043, 18.196], [0.606, 4.71, 18.208], [2.485, 1.456, 18.226], [-0.524, 4.082, 18.211], [1.375, 0.793, 18.225], [0.981, 2.778, 20.114], [-0.911, 6.007, 20.101], [4.39, 4.705, 19.966], [6.273, 1.457, 19.872], [3.239, 4.08, 19.967], [5.127, 0.782, 19.873]]}}, {"contact_face": "(110)", "contact_strains_percent": [-3.1, -6.0], "area_angstrom2": 43.9, "formula": "C180N16Y18", "electron_barrier_eV": 0.48, "hole_barrier_eV": 4.82, "interface_energy_J_per_m2": 3.05, "k_mesh": [6, 4, 1], "largest_force_eV_per_angstrom": 1.087, "relaxation_settled": false, "thickest_mixed_layer_angstrom": 0.0, "contact_atoms": 54, "contact_atoms_over_3.6_angstrom_from_the_semiconductors": 52, "structure_from_the_learned_potential": {"lattice_angstrom": [[-5.035, 0.0, 0.0], [2.518, -8.722, 0.0], [-0.015, -4.301, 38.484]], "species": ["C", "C", "Y", "C", "C", "C", "Y", "Y", "C", "C", "Y", "C", "C", "C", "C", "C", "Y", "Y", "N", "N", "N", "N", "N", "N", "N", "N", "C", "C", "C", "C", "C", "C", "C", "C", "C", "C", "C", "C", "C", "C", "C", "C", "C", "C", "C", "C", "C", "C", "C", "C", "C", "C", "C", "C", "C", "C", "C", "C", "C", "C", "C", "C", "C", "C", "C", "C", "C", "C", "C", "C", "C", "C", "C", "C", "C", "C", "C", "C", "C", "C", "C", "C", "C", "C", "C", "C", "C", "C", "C", "C", "C", "C", "C", "C", "C", "C", "C", "C", "C", "C", "C", "C", "C", "C", "C", "C", "C", "C", "C", "C", "C", "C", "C", "C", "C", "C", "C", "C", "C", "C", "C", "C", "C", "C", "C", "C", "C", "C", "C", "C", "C", "C", "C", "C", "C", "C", "C", "C", "C", "C", "C", "C", "C", "C", "C", "C", "C", "C", "C", "C", "C", "C", "C", "C", "C", "C", "C", "C", "C", "C", "C", "C", "C", "C", "C", "C", "C", "C", "C", "C", "N", "N", "N", "N", "N", "N", "N", "N", "Y", "Y", "C", "C", "C", "C", "C", "Y", "C", "C", "C", "Y", "Y", "C", "C", "Y", "C", "C", "C", "C", "C", "Y", "Y", "Y", "C", "C", "C", "C", "C", "C", "Y", "Y", "Y", "C", "C", "C"], "cartesian_positions_angstrom": [[-1.234, -6.662, -14.57], [-1.236, -1.556, -14.248], [-1.235, -3.912, -14.184], [-1.236, -0.28, -14.238], [-3.753, -4.301, -14.078], [-3.754, -3.006, -14.075], [-3.755, -0.672, -14.096], [1.28, -6.64, -14.119], [-1.238, -6.624, -13.295], [-1.231, -3.004, -11.655], [-3.749, -3.697, -11.513], [-1.232, -4.264, -11.576], [-3.75, -1.347, -11.467], [1.28, -6.057, -11.435], [1.277, -7.313, -11.441], [-3.758, -0.088, -11.425], [-1.242, -6.522, -10.901], [-1.24, -0.824, -10.799], [-3.774, -3.638, -8.52], [-2.496, -5.83, -8.469], [0.004, -5.824, -8.484], [-2.503, -1.439, -8.463], [-0.02, -1.448, -8.465], [-1.252, -3.633, -8.45], [-1.241, -7.983, -8.458], [1.267, -8.009, -8.444], [1.269, -5.093, -7.976], [-3.782, -0.715, -7.96], [0.001, -2.916, -7.947], [-2.508, -2.913, -7.958], [-1.244, -5.083, -7.932], [0.014, -7.263, -7.924], [-2.505, -7.277, -7.924], [-1.259, -0.719, -7.892], [1.268, -5.086, -6.437], [-2.515, -2.905, -6.432], [0.007, -2.907, -6.421], [-3.776, -0.718, -6.425], [-1.256, -5.084, -6.42], [-0.001, -7.26, -6.41], [-2.516, -7.274, -6.41], [-1.261, -0.722, -6.394], [-2.514, -4.357, -5.905], [-3.77, -2.176, -5.916], [0.008, -4.363, -5.91], [1.263, -6.539, -5.907], [-1.255, -2.178, -5.902], [-1.262, -6.535, -5.9], [-0.002, -8.713, -5.898], [-5.034, -0.004, -5.887], [1.253, -6.54, -4.364], [-2.52, -4.362, -4.358], [-1.261, -6.542, -4.359], [-3.778, -2.183, -4.366], [-1.262, -2.18, -4.357], [-0.003, -4.36, -4.362], [-2.519, 0.002, -4.358], [-5.034, 0.002, -4.347], [0.002, -1.456, -3.851], [1.258, -7.992, -3.849], [-0.002, -5.812, -3.85], [-2.523, -1.453, -3.85], [-1.257, -7.995, -3.845], [-2.523, -5.817, -3.851], [-3.779, -3.637, -3.852], [-1.262, -3.632, -3.852], [0.0, -1.454, -2.313], [1.259, -7.995, -2.313], [0.0, -5.814, -2.313], [-2.518, -1.454, -2.313], [-1.259, -7.995, -2.313], [-2.518, -5.814, -2.313], [-3.777, -3.634, -2.313], [-1.259, -3.634, -2.313], [-3.777, -0.727, -1.799], [-2.518, -7.268, -1.799], [1.259, -5.088, -1.799], [-1.259, -0.727, -1.799], [0.0, -7.268, -1.799], [-1.259, -5.088, -1.799], [-2.518, -2.907, -1.799], [0.0, -2.907, -1.799], [-3.777, -0.727, -0.257], [-2.518, -7.268, -0.257], [1.259, -5.088, -0.257], [-1.259, -0.727, -0.257], [0.0, -7.268, -0.257], [-1.259, -5.088, -0.257], [-2.518, -2.907, -0.257], [0.0, -2.907, -0.257], [-2.518, 0.0, 0.257], [-1.259, -6.541, 0.257], [-2.518, -4.361, 0.257], [0.0, 0.0, 0.257], [1.259, -6.541, 0.257], [0.0, -4.361, 0.257], [-1.259, -2.18, 0.257], [-3.777, -2.18, 0.257], [-2.518, 0.0, 1.799], [-1.259, -6.541, 1.799], [-2.518, -4.361, 1.799], [0.0, 0.0, 1.799], [1.259, -6.541, 1.799], [0.0, -4.361, 1.799], [-1.259, -2.18, 1.799], [-3.777, -2.18, 1.799], [1.259, -7.995, 2.313], [0.0, -5.814, 2.313], [-1.259, -3.634, 2.313], [-1.259, -7.995, 2.313], [-2.518, -5.814, 2.313], [-3.777, -3.634, 2.313], [0.0, -1.454, 2.313], [-2.518, -1.454, 2.313], [1.255, -7.996, 3.85], [-0.003, -5.823, 3.852], [-1.256, -3.635, 3.85], [-1.265, -7.996, 3.85], [-2.523, -5.815, 3.85], [-3.782, -3.634, 3.852], [-0.001, -1.444, 3.85], [-2.521, -1.452, 3.849], [-2.523, -7.269, 4.361], [-1.264, -0.725, 4.366], [-1.262, -5.09, 4.36], [-2.518, -2.909, 4.359], [-0.002, -2.898, 4.359], [1.253, -5.09, 4.362], [-0.004, -7.276, 4.367], [-3.776, -0.725, 4.371], [-1.267, -0.73, 5.904], [-3.776, -0.728, 5.912], [-2.52, -7.267, 5.902], [-2.524, -2.914, 5.9], [-1.256, -5.082, 5.903], [-0.002, -7.264, 5.909], [-0.002, -2.9, 5.9], [1.25, -5.08, 5.905], [-0.002, -8.719, 6.416], [-3.777, -2.184, 6.417], [-0.007, -0.002, 6.408], [-1.266, -2.186, 6.41], [-1.263, -6.534, 6.416], [-0.002, -4.35, 6.427], [1.259, -6.536, 6.411], [-2.52, -4.365, 6.419], [-0.001, -0.006, 7.95], [-2.514, 0.001, 7.953], [-1.264, -2.181, 7.948], [-3.779, -2.182, 7.957], [-1.252, -6.542, 7.957], [1.259, -6.543, 7.958], [0.006, -4.36, 7.973], [-2.515, -4.368, 7.965], [-1.259, -7.996, 8.451], [-2.522, -1.453, 8.465], [-1.26, -3.633, 8.466], [-0.004, -1.46, 8.458], [1.262, -7.996, 8.476], [-2.518, -5.822, 8.482], [0.007, -5.818, 8.482], [-3.767, -3.634, 8.487], [-1.256, -8.004, 9.959], [-2.53, -1.45, 9.983], [-0.005, -1.449, 9.974], [-1.27, -3.633, 9.981], [-2.499, -5.812, 10.014], [0.003, -5.809, 10.012], [1.263, -8.006, 10.017], [-3.782, -3.629, 10.03], [-3.788, -0.716, 10.514], [-1.252, -5.079, 10.514], [-1.268, -0.742, 10.519], [-0.01, -7.28, 10.531], [-2.503, -7.28, 10.527], [-2.518, -2.895, 10.537], [-0.018, -2.896, 10.528], [1.27, -5.087, 10.561], [-1.258, -7.941, 12.973], [-1.257, -2.239, 12.956], [-3.773, -1.508, 13.421], [1.261, -8.676, 13.467], [1.26, -7.426, 13.55], [-3.771, -2.759, 13.516], [-1.254, -4.473, 13.731], [1.261, -5.092, 13.772], [-1.26, -5.729, 13.828], [-1.253, -8.13, 15.418], [-1.251, -2.113, 15.369], [1.264, -8.054, 16.214], [-3.77, -2.109, 16.18], [1.265, -4.413, 16.247], [1.263, -5.743, 16.275], [-1.254, -4.971, 16.342], [-1.253, -8.096, 16.693], [-1.252, -2.079, 16.646], [-1.248, -4.444, 18.871], [1.265, -7.345, 19.096], [-3.771, -1.533, 18.909], [-1.256, -7.985, 19.124], [-1.253, -2.174, 19.028], [1.268, -5.08, 18.812], [-1.251, -5.724, 18.871], [1.262, -8.611, 19.078], [-3.77, -2.803, 18.916], [1.269, -4.469, 21.646], [-1.252, -7.378, 21.731], [-1.252, -1.564, 21.679], [1.264, -8.009, 21.779], [-3.77, -2.192, 21.533], [-1.25, -5.108, 21.526], [1.267, -5.733, 21.685], [-1.254, -8.65, 21.772], [-1.251, -2.832, 21.634]]}, "structure_relaxed_in_r2scan": {"lattice_angstrom": [[-5.035, 0.0, 0.0], [2.518, -8.722, 0.0], [-0.001, -3.969, 39.768]], "species": ["C", "C", "Y", "C", "C", "C", "Y", "Y", "C", "C", "Y", "C", "C", "C", "C", "C", "Y", "Y", "N", "N", "N", "N", "N", "N", "N", "N", "C", "C", "C", "C", "C", "C", "C", "C", "C", "C", "C", "C", "C", "C", "C", "C", "C", "C", "C", "C", "C", "C", "C", "C", "C", "C", "C", "C", "C", "C", "C", "C", "C", "C", "C", "C", "C", "C", "C", "C", "C", "C", "C", "C", "C", "C", "C", "C", "C", "C", "C", "C", "C", "C", "C", "C", "C", "C", "C", "C", "C", "C", "C", "C", "C", "C", "C", "C", "C", "C", "C", "C", "C", "C", "C", "C", "C", "C", "C", "C", "C", "C", "C", "C", "C", "C", "C", "C", "C", "C", "C", "C", "C", "C", "C", "C", "C", "C", "C", "C", "C", "C", "C", "C", "C", "C", "C", "C", "C", "C", "C", "C", "C", "C", "C", "C", "C", "C", "C", "C", "C", "C", "C", "C", "C", "C", "C", "C", "C", "C", "C", "C", "C", "C", "C", "C", "C", "C", "C", "C", "C", "C", "C", "C", "N", "N", "N", "N", "N", "N", "N", "N", "Y", "Y", "C", "C", "C", "C", "C", "Y", "C", "C", "C", "Y", "Y", "C", "C", "Y", "C", "C", "C", "C", "C", "Y", "Y", "Y", "C", "C", "C", "C", "C", "C", "Y", "Y", "Y", "C", "C", "C"], "cartesian_positions_angstrom": [[-1.245, -6.798, -15.136], [-1.25, -1.626, -14.524], [-1.245, -3.995, -14.749], [-1.252, -0.351, -14.372], [-3.763, -4.353, -14.662], [-3.768, -3.04, -14.686], [-3.766, -0.718, -14.544], [1.269, -6.678, -14.429], [-1.243, -6.696, -13.851], [-1.249, -3.038, -12.071], [-3.766, -3.652, -12.206], [-1.253, -4.303, -12.106], [-3.769, -1.387, -11.884], [1.269, -5.882, -11.542], [1.272, -7.145, -11.556], [-3.767, -0.133, -11.693], [-1.244, -6.55, -11.514], [-1.254, -0.732, -11.863], [-3.766, -3.642, -8.482], [-2.502, -5.823, -8.467], [-0.002, -5.823, -8.471], [-2.503, -1.456, -8.469], [0.001, -1.459, -8.476], [-1.251, -3.643, -8.461], [-1.246, -7.991, -8.467], [1.265, -8.007, -8.454], [1.261, -5.093, -7.972], [-3.774, -0.73, -7.973], [-0.002, -2.914, -7.967], [-2.508, -2.91, -7.96], [-1.257, -5.09, -7.948], [0.001, -7.278, -7.95], [-2.508, -7.269, -7.953], [-1.257, -0.728, -7.949], [1.264, -5.089, -6.424], [-2.512, -2.906, -6.417], [0.005, -2.909, -6.424], [-3.775, -0.728, -6.427], [-1.255, -5.088, -6.414], [0.005, -7.27, -6.413], [-2.511, -7.266, -6.417], [-1.255, -0.733, -6.416], [-2.516, -4.361, -5.914], [-3.774, -2.181, -5.915], [0.005, -4.362, -5.912], [1.264, -6.541, -5.909], [-1.252, -2.182, -5.905], [-1.255, -6.541, -5.905], [0.002, -8.726, -5.914], [-5.034, -0.0, -5.913], [1.262, -6.546, -4.366], [-2.525, -4.362, -4.371], [-1.256, -6.543, -4.364], [-3.775, -2.185, -4.37], [-1.261, -2.184, -4.363], [-0.006, -4.364, -4.368], [-2.521, -0.002, -4.371], [-5.035, -0.004, -4.371], [0.001, -1.457, -3.856], [1.258, -8.001, -3.856], [0.005, -5.818, -3.854], [-2.519, -1.454, -3.855], [-1.26, -7.998, -3.852], [-2.517, -5.815, -3.854], [-3.783, -3.639, -3.854], [-1.266, -3.638, -3.855], [0.0, -1.454, -2.313], [1.259, -7.995, -2.313], [0.0, -5.814, -2.313], [-2.518, -1.454, -2.313], [-1.259, -7.995, -2.313], [-2.518, -5.814, -2.313], [-3.777, -3.634, -2.313], [-1.259, -3.634, -2.313], [-3.777, -0.727, -1.799], [-2.518, -7.268, -1.799], [1.259, -5.088, -1.799], [-1.259, -0.727, -1.799], [0.0, -7.268, -1.799], [-1.259, -5.088, -1.799], [-2.518, -2.907, -1.799], [0.0, -2.907, -1.799], [-3.777, -0.727, -0.257], [-2.518, -7.268, -0.257], [1.259, -5.088, -0.257], [-1.259, -0.727, -0.257], [0.0, -7.268, -0.257], [-1.259, -5.088, -0.257], [-2.518, -2.907, -0.257], [0.0, -2.907, -0.257], [-2.518, 0.0, 0.257], [-1.259, -6.541, 0.257], [-2.518, -4.361, 0.257], [0.0, 0.0, 0.257], [1.259, -6.541, 0.257], [0.0, -4.361, 0.257], [-1.259, -2.18, 0.257], [-3.777, -2.18, 0.257], [-2.518, 0.0, 1.799], [-1.259, -6.541, 1.799], [-2.518, -4.361, 1.799], [0.0, 0.0, 1.799], [1.259, -6.541, 1.799], [0.0, -4.361, 1.799], [-1.259, -2.18, 1.799], [-3.777, -2.18, 1.799], [1.259, -7.995, 2.313], [0.0, -5.814, 2.313], [-1.259, -3.634, 2.313], [-1.259, -7.995, 2.313], [-2.518, -5.814, 2.313], [-3.777, -3.634, 2.313], [0.0, -1.454, 2.313], [-2.518, -1.454, 2.313], [1.258, -7.991, 3.853], [0.003, -5.809, 3.855], [-1.257, -3.626, 3.853], [-1.254, -7.992, 3.853], [-2.514, -5.816, 3.855], [-3.777, -3.633, 3.853], [0.001, -1.454, 3.852], [-2.513, -1.447, 3.854], [-2.516, -7.271, 4.367], [-1.253, -0.722, 4.367], [-1.258, -5.08, 4.36], [-2.519, -2.903, 4.359], [0.003, -2.905, 4.371], [1.264, -5.086, 4.368], [0.002, -7.262, 4.367], [-3.777, -0.725, 4.365], [-1.257, -0.728, 5.907], [-3.777, -0.729, 5.906], [-2.515, -7.265, 5.908], [-2.522, -2.906, 5.899], [-1.265, -5.084, 5.903], [-0.003, -7.265, 5.907], [0.005, -2.907, 5.911], [1.257, -5.087, 5.908], [0.001, -8.72, 6.412], [-3.774, -2.181, 6.427], [0.0, 0.003, 6.418], [-1.261, -2.184, 6.413], [-1.259, -6.535, 6.422], [-0.002, -4.362, 6.419], [1.259, -6.541, 6.419], [-2.524, -4.356, 6.42], [-0.005, 0.002, 7.96], [-2.524, 0.0, 7.954], [-1.263, -2.181, 7.955], [-3.787, -2.179, 7.968], [-1.262, -6.535, 7.963], [1.254, -6.546, 7.963], [-0.005, -4.365, 7.963], [-2.524, -4.36, 7.964], [-1.264, -7.99, 8.46], [-2.524, -1.453, 8.463], [-1.264, -3.633, 8.467], [-0.009, -1.451, 8.472], [1.251, -7.998, 8.475], [-2.526, -5.814, 8.47], [-0.002, -5.816, 8.475], [-3.785, -3.633, 8.476], [-1.26, -7.998, 9.989], [-2.516, -1.438, 9.999], [-0.014, -1.45, 10.007], [-1.269, -3.636, 10.001], [-2.514, -5.804, 10.01], [-0.002, -5.819, 10.016], [1.255, -8.009, 10.02], [-3.777, -3.625, 10.025], [-3.782, -0.708, 10.516], [-1.262, -5.082, 10.501], [-1.275, -0.737, 10.504], [-0.021, -7.282, 10.516], [-2.516, -7.262, 10.516], [-2.519, -2.895, 10.529], [-0.022, -2.896, 10.517], [1.251, -5.075, 10.523], [-1.25, -8.106, 13.501], [-1.254, -2.318, 13.557], [-3.768, -1.699, 13.597], [1.265, -8.708, 13.456], [1.264, -7.464, 13.683], [-3.771, -2.95, 13.72], [-1.252, -4.616, 14.032], [1.267, -5.21, 14.22], [-1.253, -5.865, 14.216], [-1.252, -8.323, 15.886], [-1.252, -2.157, 15.888], [1.264, -8.158, 16.452], [-3.766, -2.201, 16.488], [1.264, -4.484, 16.646], [1.271, -5.819, 16.63], [-1.256, -4.922, 16.744], [-1.253, -8.245, 17.154], [-1.253, -2.076, 17.174], [-1.252, -4.326, 19.351], [1.271, -7.847, 20.109], [-3.769, -1.607, 19.649], [-1.25, -7.961, 19.6], [-1.252, -1.993, 19.54], [1.266, -5.233, 19.192], [-1.251, -5.621, 19.257], [1.266, -8.039, 18.828], [-3.774, -2.872, 19.478], [1.265, -5.04, 21.571], [-1.252, -7.243, 22.4], [-1.248, -1.291, 22.279], [1.266, -7.651, 22.489], [-3.768, -2.156, 22.281], [-1.252, -4.918, 21.987], [1.267, -4.816, 22.821], [-1.252, -8.53, 22.419], [-1.25, -2.563, 22.165]]}}], "notes_on_the_results": {"notes": ["the relaxation of cell 2 stopped before it had settled, so those values aren't a fully relaxed interface's"]}, "run_times": ["structure search with the learned potential PET-MAD, 2 runs (204 to 214 atoms): 1,797 to 1,913 s each on 16 vCPUs (AMD EPYC).", "r²SCAN relaxation in our DFT code, 2 runs (204 to 214 atoms): 420 to 1,129 s each on 16 vCPUs (AMD EPYC, Intel Xeon).", "r²SCAN single point in our DFT code, 2 runs (204 to 214 atoms): 237 to 912 s each on 16 vCPUs (AMD EPYC, Intel Xeon)."]}